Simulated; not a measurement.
{"formula": "Na2W2O7", "space_group": "Cmce", "property": "relaxed structure and ground state", "method": {"name": "revPBE+D3", "program": "dft", "in_general": "The crystal is relaxed with density functional theory in a plane-wave PAW code, using revPBE+D3, with spin. That is revPBE, a GGA functional, with the D3(BJ) correction for dispersion forces. DFT starts from a learned potential's guess (PET-MAD or PET-OMat) where that lies near the starting structure, and from the starting structure too where the guess goes far. A few collinear magnetic orders are tried wherever a moment survives, and the relaxation keeps the starting symmetry unless such an order lowers it. All this is at 0 K, for perfectly ordered crystals, without zero-point energy, spin–orbit coupling or a Hubbard U."}, "caution": "Some of these results are doubtful; see the notes after them.", "structure": {"cell": {"a": 7.267, "b": 12.047, "c": 14.789}, "sites": [["Na", "8d", 0.25, 0, 0], ["Na", "8f", 0, 0.1696, 0.3413], ["W", "8e", 0.25, 0.4133, 0.25], ["W", "8f", 0, 0.2476, 0.5847], ["O", "8f", 0, 0.1238, 0.0279], ["O", "8f", 0, 0.1237, 0.782], ["O", "8f", 0, 0.1404, 0.5018], ["O", "16g", 0.2027, 0.0052, 0.339], ["O", "16g", 0.2026, 0.2342, 0.6557]], "relaxed_in": "revPBE+D3", "starting_structure": "a measured one from the Crystallography Open Database", "before_relaxation": {"space_group": "Cmce", "cell": {"a": 7.216, "b": 11.899, "c": 14.716}, "sites": [["Na", "8d", 0.2493, 0, 0], ["Na", "8f", 0, 0.1741, 0.3443], ["W", "8e", 0.25, 0.4139, 0.25], ["W", "8f", 0, 0.2469, 0.5854], ["O", "8f", 0, 0.1245, 0.0289], ["O", "8f", 0, 0.1256, 0.7816], ["O", "8f", 0, 0.141, 0.5019], ["O", "16g", 0.1991, 0.0073, 0.3361], ["O", "16g", 0.2042, 0.2323, 0.6554]]}}, "values": {"volume_Å3_per_atom": 14.71, "density_g_per_cm3": 5.39, "formation_energy_eV_per_atom": -2.114, "band_gap_eV": 3.91, "least_direct_gap_eV": 3.92, "magnetic_order": "none"}, "measured": ["Measured at an unlisted temperature: a = 7.216 Å, b = 11.899 Å and c = 14.716 Å (Okada et al., Acta Crystallographica B 31, 1200, 1975; COD 2106575). The relaxed volume is 2.5% larger. In the measured cell, the relaxed fractional coordinates put every atom within 0.07 Å of its measured place."], "notes_on_the_results": {"notes": ["Relaxed Na₂W₂O₇: space group Cmce, 44 atoms in the primitive cell, 14.71 Å³ per atom, 5.39 g/cm³", "Neighbours: Na1 has 6 O (2 at 2.39, 2 at 2.41 and 2 at 2.48 Å) [NaO₆ octahedron, angles 81 to 107°]. Na2 has 6 O at 2.40 to 2.64 Å. W1 has 6 O (2 at 1.75, 2 at 1.93 and 2 at 2.29 Å) [WO₆ octahedron, uneven bonds, angles 78 to 102°]. W2 has 4 O (1 at 1.76, 1 at 1.78 and 2 at 1.82 Å) [WO₄ tetrahedron]. O1 and O4 have 1 W at 1.75 to 1.76 Å and 2 Na at 2.39 to 2.47 Å. O2 has 2 W at 1.93 Å (141° apart) and 1 Na at 2.64 Å. O3 has 1 W at 1.78 Å and 3 Na (1 at 2.40 and 2 at 2.48 Å). O5 has 2 W at 1.82 and 2.29 Å and 1 Na at 2.45 Å. The shortest Na–Na distance is 3.60 Å, W–W 3.61 Å and Na–W 3.71 Å.", "Formation energy: −2.114 eV per atom, from bcc Na (space group Im-3m), bcc W (space group Im-3m) and O₂ molecules.", "D3's coefficients for W aren't steady in this crystal. As its lengths go from 85% to 102%, their change moves D3's energy by 32 meV per atom, by the program s-dftd3. In our tests of HSE06+D3, crystals in which it moved by over 8 meV per atom typically came out 2% larger in volume than in r²SCAN+rVV10, and others 3% smaller. So this cell and its energy may be false.", "Magnetism: no moments survive from a start with parallel spins.", "Band gap (revPBE+D3): 3.91 eV, indirect, from a point near k = (0.64, 0, 0) to a point near k = (0.49, 0.04, 0.38). At their nearest, the two edges' k-points lie 0.21 Å⁻¹ apart. The least direct gap is 3.92 eV, at a point near k = (0.5, 0.03, 0.4). Here k is in the reciprocal axes of the conventional cell."], "on_the_method": {"caveats": ["D3's coefficients for W aren't steady in this crystal. As its lengths go from 85% to 102%, their change moves D3's energy by 32 meV per atom, by the program s-dftd3. In our tests of HSE06+D3, crystals in which it moved by over 8 meV per atom typically came out 2% larger in volume than in r²SCAN+rVV10, and others 3% smaller. So this cell and its energy may be false.", "D3's coefficients change steeply with this crystal's size, which may have given it a false cell, energy, modulus or magnetic order."]}}, "run_times": {"this_calculation": ["The learned potential PET-MAD, first guess at the structure, which DFT may not use (44 atoms): 14 s on 4 vCPUs (AMD EPYC).", "revPBE+D3 single point (44 atoms, 16 k-points, spin-polarised): 66 s on 4 vCPUs (Intel Xeon).", "revPBE+D3 single point (44 atoms, 60 k-points): 10 s on 16 vCPUs (AMD EPYC).", "revPBE+D3 relaxation (44 atoms, 16 k-points, 8 steps): 18 s on 16 vCPUs (AMD EPYC).", "revPBE+D3 single point with band energies, 3 runs (44 atoms, 16 k-points): from 10 s (bands at 21 k-points) to 24 s (bands at 48 k-points) on 16 vCPUs (AMD EPYC), summing to 55 s.", "s-dftd3, D3 dispersion energies at several volumes (44 atoms): 2 s on 4 vCPUs (AMD EPYC).", "Together these used 28 vCPU-minutes."]}}